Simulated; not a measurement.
{"formula": "SrF2", "space_group": "P-62m", "property": "relaxed structure and formation energy", "method": {"name": "r²SCAN", "program": "dft", "known_error": "On oxides and halides in our tests, it missed measured formation enthalpies by 0.07 eV per atom and volumes by 1% on average. Its competing phases and elements may have used any of our builds. Put on one zero, their energies agreed within 0.13 meV per atom in nine of ten, but about one magnetic run in fifty ended in another state."}, "notes": ["A learned potential took the relaxation's first steps, and DFT finished it. No distortion of lower symmetry was looked for, except any that an order of spins or orbitals brings, so the crystal may be unstable against one.", "The hull is built from a list of measured and predicted phases of these elements, in the same method. Most of those were relaxed by a learned potential and then loosely by DFT, which in a few left the potential's cell as it was.", "A label such as Sr1 counts that element's sites, in the structure's order.", "The formation energy is relative to fcc Sr (ferromagnetic in r²SCAN, unlike the real metal; the moments lower that metal by about 8 meV per Sr atom) and F₂ molecules.", "The gap of a halide in r²SCAN is typically 25 to 35% too narrow, by our tests."], "structure": {"cell": {"a": 6.384, "c": 3.709}, "sites": [["Sr", "1a", 0, 0, 0], ["Sr", "2d", "1/3", "2/3", 0.5], ["F", "3f", 0.4131, 0, 0], ["F", "3g", 0.7432, 0, 0.5]], "relaxed_in": "r²SCAN", "before_relaxation": {"source": "a calculated one from the Open Quantum Materials Database", "space_group": "P-62m", "cell": {"a": 6.301, "c": 3.647}, "sites": [["Sr", "1a", 0, 0, 0], ["Sr", "2d", "1/3", "2/3", 0.5], ["F", "3f", 0.4121, 0, 0], ["F", "3g", 0.7431, 0, 0.5]]}}, "values": {"formation_energy_eV_per_atom": -4.208, "energy_above_hull_meV_per_atom": 33, "cohesive_energy_eV_per_atom": 5.39, "band_gap_eV": 7.7, "gap_is_direct": true, "least_direct_gap_eV": 7.7, "density_g_per_cm3": 4.78, "volume_Å3_per_atom": 14.54, "magnetic_order": "none", "dimensions_of_bonding": 3, "is_polar": false, "nearest_neighbours_Å": {"Sr–F": 2.41}, "neighbours": {"Sr1": "9 F (6 at 2.48 and 3 at 2.64 Å) [SrF₉ tricapped trigonal prism]", "Sr2": "9 F (3 at 2.41 and 6 at 2.67 Å) [SrF₉ tricapped trigonal prism]", "F1": "5 Sr (1 at 2.64 and 4 at 2.67 Å)", "F2": "4 Sr (2 at 2.41 and 2 at 2.48 Å)"}, "shortest_distances_of_other_pairs_Å": {"Sr–Sr": 3.69}, "lowest_mixture_of_other_formulas": [{"formula": "Sr2F5", "space_group": "Ibam", "share_of_atoms": 0.933, "formation_energy_eV_per_atom": -3.609, "structure_is_from": "Alexandria"}, {"formula": "Sr", "share_of_atoms": 0.067}], "energy_above_that_mixture_meV_per_atom": -839}, "measured": ["Measured on SrF2 (Fm-3m): cohesive energy 368.3 kcal/mol, or 5.324 eV per atom.", "Measured on SrF2 (Fm-3m): cohesive energy 5.28 eV per atom (heats of formation).", "Measured on SrF2 (Fm-3m): cohesive energy 367.1 kcal/mol.", "Measured on SrF2 (Fm-3m): density 4.286 g/cm³ (260 K).", "Measured on SrF2 (Fm-3m): density 4.24 g/cm³ (theoretical full density).", "Measured on SrF2 (Fm-3m): formation enthalpy -1216.3 kJ/mol, or -4.202 eV/atom (298 K).", "Measured on SrF2 (Fm-3m): formation enthalpy -1216.3 kJ/mol (298 K).", "Measured on SrF2 (Fm-3m): formation enthalpy -1214 kJ/mol (298 K).", "Measured on SrF2 (Fm-3m): volume 15.54 Å³/atom (diffraction).", "Measured on SrF2 (Fm-3m): volume 16.26 Å³/atom (diffraction)."], "notes_on_the_results": {"notes": ["Through its 9 F, Sr1 shares faces with 2 Sr, and edges with 12 Sr. Through its 9 F, Sr2 shares faces with 5 Sr, edges with 6 Sr, and corners with 6 Sr.", "The crystal lies 33 meV per atom above another structure of this formula, a measured one (COD 9009043) in space group Fm-3m. That structure has a formation energy of −4.240 eV per atom and 16.1 Å³ per atom, and is listed with 3 atoms in its primitive cell. On its own mesh of k-points, that structure's gap is 7.6 eV in r²SCAN.", "No moments survive from a start with parallel spins.", "The band gap is direct, at Γ."]}, "run_times": {"relaxation_and_ground_state": ["The learned potential PET-MAD, first guess at the structure, which DFT may not use (9 atoms): 17 s on 4 vCPUs (AMD EPYC).", "r²SCAN single point, 2 runs (9 atoms): 10 s (96 k-points, spin-polarised) and 11 s (360 k-points) on 4 vCPUs (AMD EPYC).", "r²SCAN relaxation (9 atoms, 96 k-points, 5 steps): 10 s on 4 vCPUs (AMD EPYC).", "r²SCAN single point with band energies, 2 runs (9 atoms, 96 k-points): 6 s (bands at 3 k-points) and 12 s (bands at 72 k-points) on 4 vCPUs (AMD EPYC).", "Together these used 4.4 vCPU-minutes."]}}